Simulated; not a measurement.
{"guest": "C", "face": "ScSi(010)", "about": "C in place of Si, from the face inwards. That bears on whether it gathers at the face of a growing film of ScSi, or is buried in it. The face was cut from the crystal with a = 3.98, b = 9.87, c = 3.66 Å, with Sc outermost.", "method": "Plane-wave PAW DFT in VASP 6.6.1, with its usual datasets at 450 eV. rev-vdW-DF2 made the structures, from the proposals of the learned potential PET-MAD. RPBE, BEEF-vdW and r²SCAN+rVV10 are single points on those, with all lengths scaled to each one's own lattice. The face is an ideal one, in a small cell with no other defect, and energies are electronic unless they say otherwise. The slab is Sc24Si24, 12.5 Å thick with its lowest 16 atoms held, in a cell of 0.58 nm² by 26.1 Å. Its k-mesh is 3×3 for structures and 4×4 shifted for energies, which are extrapolated from a Gaussian smearing of 0.2 eV, and have a dipole correction. The slab's runs have no spin, and each state was tested for a magnet from one start in rev-vdW-DF2. Against rev-vdW-DF2's, lengths are +1.2% in RPBE, +0.1% in BEEF-vdW, +0.2% in r²SCAN+rVV10. The guest is counted from CH4 less 2 H2, in the gas, and the atom that it replaces from solid Si, which needn't be in equilibrium with this compound.", "search": "One Si atom was replaced in each of 3 of its planes. At each site, PET-MAD relaxed 32 starts up to 1.5 Å off the site, and DFT the lowest one or two that stayed within 2.4 Å of it and left the other atoms on theirs. Any structure in which whole planes of the film had slid was set aside, even if lower, since these values are for the unfaulted film. The guest may be lower between the atoms, on top of the face, or where a neighbour has filled the site, none of which is sought here, and nor is any barrier.", "known_errors": ["Our check against measurements, mostly quoted ones, had only lone atoms in pure metals, with no halogen and only two on a lattice site. It added the interstitials' zero-point energies. For the deepest H's energy against the enthalpy of solution in the bulk, in 14 cases (H), rev-vdW-DF2 was off by a mean 0.11 eV (24% of their mean size), and by 21% in the changes between them, which met our mark. The first figure is 42% in RPBE, 52% in BEEF-vdW and 23% in r²SCAN+rVV10. For the face's state against the deepest, beside the enthalpy of segregation, in 15 cases (C, S, Si and H), rev-vdW-DF2 was off by a mean 0.29 eV (23% of their mean size), and by 56% in the changes between them, which missed our mark. The first figure is 25% in RPBE, 25% in BEEF-vdW and 30% in r²SCAN+rVV10. Those on a lattice site were off by 0.70 eV (50%) and 0.75 eV (79%), against measurements that we had marked beforehand as weak.", "In random samples, the differences between a case's states and tops moved by a mean 0.01 eV (1% of their mean size) and at most 0.10 eV, in 174 cases, with two more k-points each way in rev-vdW-DF2. Lone atoms' formation energies then moved by a mean 0.01 eV (1% of their mean size) and at most 0.14 eV, in 171 cases. The Bader charges' grid wasn't tested.", "Our DFT code, a second code with its own datasets, differed on the energies between states and tops by a mean 0.02 eV (1% of their mean size) and at most 0.14 eV, in 122 cases, and in r²SCAN+rVV10 by a mean 0.02 eV (1% of their mean size) and at most 0.15 eV, in 122 cases. It didn't repeat the formation energies.", "On lattice sites, a larger slab moved those differences in rev-vdW-DF2 by a mean 0.11 eV (13% of their mean size) and at most 0.53 eV, in 18 cases, and the formation energies by a mean 0.09 eV (5% of their mean size) and at most 0.59 eV, in 20 cases.", "Between the atoms, a larger slab moved those differences in rev-vdW-DF2 by a mean 0.08 eV (4% of their mean size) and at most 0.37 eV, in 9 cases, and the formation energies by a mean 0.05 eV (4% of their mean size) and at most 0.20 eV, in 9 cases.", "With three times the starts, on the same potential, 1 of 119 states and 1 of 15 tops were new or over 0.05 eV lower."], "sites": [{"site_under_the_outermost_atoms_Å": 0.4, "the_guest_lies": "in the site", "formation_energy_eV": {"rev-vdW-DF2": 3.12, "RPBE": 3.67, "BEEF-vdW": 3.25, "r²SCAN+rVV10": 3.5, "range": "0.55 eV, 16% of their mean size", "signs": "agree"}, "energy_over_that_at_5.4_Å_eV": {"rev-vdW-DF2": -0.07, "RPBE": -0.01, "BEEF-vdW": -0.05, "r²SCAN+rVV10": 0.01, "range": "0.08 eV, of values near zero", "signs": "too near zero to tell"}, "in_rev-vdW-DF2": {"move_off_the_site_Å": 0.47, "height_over_the_clean_face's_outermost_atoms_Å": -0.87, "nearest_neighbours_Å": {"Si": [2.1, 2.1]}, "bader_charge_e": -2.11, "largest_move_of_a_film_atom_Å": 0.21, "it_and_its_neighbours_Å": "C 0.00 0.00 -0.87; Si 0.00 -1.71 -2.07; Si 0.00 1.72 -2.07"}}, {"site_under_the_outermost_atoms_Å": 2.1, "the_guest_lies": "in the site", "formation_energy_eV": {"rev-vdW-DF2": 3.2, "RPBE": 3.68, "BEEF-vdW": 3.34, "r²SCAN+rVV10": 3.49, "range": "0.48 eV, 14% of their mean size", "signs": "agree"}, "energy_over_that_at_5.4_Å_eV": {"rev-vdW-DF2": 0.01, "RPBE": 0.01, "BEEF-vdW": 0.04, "r²SCAN+rVV10": 0.0, "range": "0.04 eV, of values near zero", "signs": "too near zero to tell"}, "in_rev-vdW-DF2": {"move_off_the_site_Å": 0.36, "height_over_the_clean_face's_outermost_atoms_Å": -2.32, "nearest_neighbours_Å": {"Si": [2.06], "Sc": [2.37, 2.41, 2.41]}, "bader_charge_e": -1.95, "largest_move_of_a_film_atom_Å": 0.43, "it_and_its_neighbours_Å": "C 0.00 0.00 -2.32; Si 0.00 1.33 -0.76; Sc 0.00 -0.25 -4.68; Sc 1.91 1.43 -2.70; Sc -1.91 1.43 -2.70"}}, {"site_under_the_outermost_atoms_Å": 5.4, "the_guest_lies": "in the site", "formation_energy_eV": {"rev-vdW-DF2": 3.19, "RPBE": 3.67, "BEEF-vdW": 3.3, "r²SCAN+rVV10": 3.49, "range": "0.48 eV, 14% of their mean size", "signs": "agree"}, "in_rev-vdW-DF2": {"move_off_the_site_Å": 0.3, "height_over_the_clean_face's_outermost_atoms_Å": -5.69, "nearest_neighbours_Å": {"Si": [2.1, 2.1]}, "bader_charge_e": -2.04, "largest_move_of_a_film_atom_Å": 0.18, "it_and_its_neighbours_Å": "C 0.00 0.00 -5.69; Si 0.00 -1.70 -6.94; Si 0.00 1.70 -6.94"}}], "doubts": ["Some of these results are doubtful; see the notes after them."], "notes_on_the_results": {"doubts": ["The state at 5.4 Å may be a magnet, as its test with spin gave no usable energy."]}, "run_times": ["rev-vdW-DF2 single points on a crystal at several volumes in VASP, 2 runs (2 to 4 atoms): 395 to 665 s each on 16 vCPUs (AMD EPYC).", "RPBE single points on a crystal at several volumes in VASP, 2 runs (2 to 4 atoms): 23 to 237 s each on 16 vCPUs (AMD EPYC).", "BEEF-vdW single points on a crystal at several volumes in VASP, 2 runs (2 to 4 atoms): 395 to 801 s each on 16 vCPUs (AMD EPYC, Intel Xeon).", "r²SCAN+rVV10 single points on a crystal at several volumes in VASP, 2 runs (2 to 4 atoms): 367 to 716 s each on 16 vCPUs (AMD EPYC, Intel Xeon).", "a search with the learned potential PET-MAD, 4 runs (48 atoms): 30 to 66 s each on 16 vCPUs (AMD EPYC).", "rev-vdW-DF2 relaxation of a slab in VASP, with the learned potential PET-MAD choosing the steps, 8 runs (48 atoms): 479 to 1,005 s each on 16 vCPUs (AMD EPYC, Intel Xeon).", "rev-vdW-DF2 single point on a slab in VASP, with Bader's charges by critic2, 4 runs (48 atoms): 404 to 539 s each on 16 vCPUs (AMD EPYC, Intel Xeon).", "RPBE, BEEF-vdW and r²SCAN+rVV10 single points on a slab in VASP, 4 runs (48 atoms): 854 to 1,900 s each on 16 vCPUs (AMD EPYC, Intel Xeon).", "rev-vdW-DF2 test for spin in VASP, 4 runs (48 atoms): 941 to 6,831 s each on 16 vCPUs (AMD EPYC, Intel Xeon).", "rev-vdW-DF2 relaxation of a molecule, and its single points in four functionals, in VASP, 2 runs (2 to 5 atoms): 132 to 153 s each on 16 vCPUs (AMD EPYC)."]}